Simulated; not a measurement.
{"film": "amorphous In–Ga oxide (In:Ga = 3:1)", "defect": "one H in an oxygen vacancy", "method": "Plane-wave PAW DFT in VASP 6.6.1, with the potentials In_d, Ga_d_GW, Zn, O and H, at 450 eV, in a periodic amorphous cell of about 72 metal atoms, made self-consistent at the one k-point (¼, ¼, ¼). Each run begins with a rough one in PBEsol, which in a charged cell gives a BRMIX warning, as it starts from neutral atoms. Every run is a single point at a structure that r²SCAN relaxed in our DFT code, in a cell that a learned potential had quenched. A defect's structure is a minimum from a search about one site. It needn't be the lowest there, nor its charge the stable one. The cell has one defect for about 100 O, and a uniform background cancels any charge. Its O are matched to the perfect film's by the least movement, which also names any vacant site, and a distance from the defect is from the nearest of that site and its H. r²SCAN and LAK are meta-GGAs, and HSE06 is a screened hybrid. A quadrupole coupling, as NMR sees it, is C_Q = eQV_zz/h, where V_zz is the largest principal value in size of the electric field gradient at the nucleus, with the atoms at rest and no spin. η is that tensor's asymmetry, from 0 to 1, and near 1 the sign of C_Q means little. Q is 2.85783 for ²H, −25.58 for ¹⁷O, 772 for ¹¹⁵In, 107 for ⁷¹Ga and 122 for ⁶⁷Zn, in mb (Pyykkö, Mol. Phys. 116, 1328, 2018), the last good to 8%. The cores are frozen, so their polarisation is left out. The atoms described are any H, any hydroxyl's O, the nearest metal to any H on metal and, where electrons are trapped, the nearby metal or pair of metals whose spheres gain most s electrons in r²SCAN. Beside an H, those must also match the metals that hold the electrons in our DFT code. If that leaves no O or no metal, the most changed one is added, which is that within 4 Å whose 1s level the defect moves most, up or down. In, Ga and Zn count as bonded to O within 2.65, 2.35 and 2.5 Å, and to H within 2.45, 2.2 and 2.25, and H to O within 1.3.", "film's_making": "The film is modelled by 8 cubic, periodic and stoichiometric cells of 180 atoms, with no surface and no hydrogen of their own. A learned potential cooled each from a melt, at 10 K/ps from 1,900 to 700 K, at no pressure. r²SCAN relaxed the cells to zero pressure, though a cube keeps a shear stress of about 1 GPa, and aged them: it put a vacancy (neutral, and +2) or a proton at each O, or a hydride beside each metal atom, relaxed, undid that and relaxed again, and kept any form that was over 0.04 eV lower with no O–O or metal–metal bond. A wider search can still find lower ones. A sputtered or ALD film isn't made so, and its structure may differ.", "known_errors": "Against PySCF's r²SCAN with all electrons in 11 small molecules, the gradients at In, Ga and Zn were on average 10 to 12% too small with the usual potentials, and 2 to 4% with semicore ones, which free the next s and p shells. With either they were about 4% too small at O, and 3% too large at H. In four cells of amorphous InGaZnO₄, semicore potentials raised In's by 10%, Ga's by 9% and Zn's by 4%. No value here is corrected for that. In five defects' cells with the usual potentials, a cutoff of 600 eV or four k-points moved an element's in r²SCAN by under 1% on average. No larger cell was tried, and no second code has repeated a film.", "lab_check": "Against seven measured couplings of Zn, Ga and O in crystalline oxides and hydroxides, r²SCAN's median miss was 20%, which misses our bar of 15%, LAK's 20% and HSE06's 18%. r²SCAN's were 20 to 26% too small at three Ga, 43% at the one Zn, and up to 17% too large at three O. With semicore potentials, which we tried afterwards, its median miss was 18%. We found none at In or H, or in a film.", "series": "Quadrupole couplings: single H atoms in oxygen vacancies in amorphous In–Ga oxide (In:Ga = 3:1)", "cell": {"name": "cell 5, site 76", "atoms_with_no_defect": "In54 Ga18 O108", "side_Å": 13.21, "film's_density_g/cm³": 6.51}, "charge": "+1", "hydrogen_is": "H on metal", "metals_about_the_vacant_site_in_the_perfect_film": "In3Ga", "atoms_within_4_Å_of_the_defect_or_described_below,_by_their_numbers_in_this_cell,_xyz_in_Å": "the vacant site: 0.17 -0.11 -0.05; H 179: 0.00 0.00 0.00; Ga 68: -1.55 -0.49 0.44; In 13: 0.92 -0.32 -2.08; In 16: 1.22 1.88 0.62; O 118: 1.97 -1.62 -0.73; O 79: -2.43 1.22 -0.15; O 103: 1.97 1.47 -1.38; In 9: 0.62 -2.83 0.31; O 170: -2.29 -1.12 -1.16; O 176: -1.24 -2.35 1.03; O 123: -1.85 0.02 2.21; O 154: 2.74 0.46 1.19; O 109: 0.65 1.41 2.61; O 106: -0.46 1.27 -2.75; O 81: -0.22 3.36 0.25; O 87: 1.22 -2.21 2.38; Ga 63: 3.46 -0.96 0.22; In 8: -1.52 2.75 -1.37; In 21: 1.86 -0.30 3.01; O 102: -0.45 -1.52 -3.26; Ga 59: -1.10 1.45 3.10; Ga 56: -1.73 -2.51 -2.17; O 98: -0.49 -3.70 -1.38", "nuclei": [{"nucleus": "²H of atom 179", "is": "an H on metal", "neighbours_(and_how_many_O_each_metal_has)": "Ga at 1.69 Å (4 O), In at 2.30 Å (5 O), In at 2.32 Å (5 O); nearest O at 2.66 and 2.72 Å", "C_Q_MHz": {"r²SCAN": 0.05, "LAK": 0.052, "HSE06": 0.052}, "η": {"r²SCAN": 0.31, "LAK": 0.32, "HSE06": 0.33}}, {"nucleus": "¹⁷O of atom 118", "is": "the most changed O within 4 Å", "neighbours_(and_how_many_O_each_metal_has)": "Ga at 1.88 Å (4 O), In at 2.09 Å (5 O), In at 2.15 Å (5 O)", "from_the_defect_Å": 2.45, "in_the_perfect_film": "Ga at 1.85 Å (4 O), In at 2.10 Å (6 O), In at 2.24 Å (6 O)", "moved_from_there_Å": 0.3, "in_the_perfect_film_in_r²SCAN": {"C_Q_MHz": 4.97, "η": 0.49}, "C_Q_MHz": {"r²SCAN": 5.79, "LAK": 5.35, "HSE06": 6.01}, "η": {"r²SCAN": 0.4, "LAK": 0.44, "HSE06": 0.38}}, {"nucleus": "⁷¹Ga of atom 68", "is": "the nearest metal to an H on metal", "neighbours": "O at 1.86, 1.87, 1.97 and 2.01 Å; H at 1.69 Å; nearest metal In at 3.19 Å", "from_the_defect_Å": 1.69, "in_the_perfect_film": "O at 1.85, 1.87, 1.87, 2.02 and 2.04 Å; nearest metal In at 3.11 Å", "moved_from_there_Å": 0.03, "in_the_perfect_film_in_r²SCAN": {"C_Q_MHz": -14.8, "η": 0.19}, "C_Q_MHz": {"r²SCAN": -17.9, "LAK": -18.1, "HSE06": -18.7}, "η": {"r²SCAN": 0.88, "LAK": 0.88, "HSE06": 0.87}}], "other_atoms_within_4_Å": {"columns": "the atom (and its neighbours), its distance from the defect in Å, C_Q in MHz in the perfect film in r²SCAN, the same here in r²SCAN, LAK and HSE06, and η here in r²SCAN", "rows": ["In 13 (5 O and 1 H, was 6 O) 2.17 -193 -56 -55 -60 0.81", "In 16 (5 O and 1 H, was 6 O) 2.32 -46 181 182 193 0.24", "O 79 (In3Ga) 2.72 2.11 2.31 2.19 2.38 0.66", "O 103 (In4, was In5) 2.74 -1.38 -1.93 -1.83 -2.01 0.48", "In 9 (5 O, was 6 O) 2.77 -216 -190 -189 -200 0.35", "O 170 (InGa2) 2.80 5.48 5.42 5.12 5.62 0.59", "O 176 (In2Ga, was In3Ga) 2.85 2.63 3.90 3.64 4.09 0.46", "O 123 (InGa2) 2.88 4.89 4.88 4.63 5.06 0.73", "O 154 (In3Ga) 2.91 1.93 1.59 1.59 1.60 0.58", "O 109 (In2Ga) 3.03 3.95 4.08 3.69 4.32 0.35", "O 106 (In4) 3.07 -2.71 -2.41 -2.26 -2.56 0.85", "O 81 (In3Ga) 3.37 -3.04 -3.22 -3.07 -3.29 0.77", "O 87 (In4) 3.38 -2.26 -2.37 -2.21 -2.50 0.72", "Ga 63 (4 O) 3.41 11.9 -12.4 -12.5 -13.1 0.65", "In 8 (6 O) 3.43 -180 -188 -186 -197 0.92", "In 21 (5 O) 3.51 142 173 173 180 0.61", "O 102 (In3Ga) 3.56 2.44 2.57 2.44 2.65 0.20", "Ga 59 (4 O) 3.59 -10.2 -8.9 -8.8 -9.1 0.86", "Ga 56 (4 O) 3.72 17.5 -19.3 19.5 20.2 1.00", "O 98 (InGa2) 3.88 4.58 4.59 4.26 4.82 0.69"]}, "run_times": ["r²SCAN ground state, with core levels and field gradients, in VASP, 2 runs (180 atoms): 562 to 682 s each on 16 vCPUs (AMD EPYC).", "LAK ground state, with core levels and field gradients, in VASP (180 atoms): 1,060 s on 16 vCPUs (AMD EPYC).", "HSE06 ground state, with core levels and field gradients, in VASP (180 atoms): 2,926 s on 16 vCPUs (Intel Xeon)."]}